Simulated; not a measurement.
{"formula": "PdS2", "space_group": "C2/m", "property": "Seebeck coefficient against doping and temperature", "of": {"carriers": "electrons"}, "method": {"name": "Boltzmann equation at a constant relaxation time, on r²SCAN's bands with spin–orbit coupling and without rVV10", "program": "The DFT code and BoltzTraP2 26.3.1", "known_error": "In our tests on 18 doped crystals with gaps under 1 eV in r²SCAN, it missed 76 measured coefficients by 24 μV/K in the median, and nine in ten by under 100. Our checks add no k-points between the lines that a note describes, so a value can occasionally be off by several times what they show, above all where many bands cross near an edge, as in a supercell."}, "notes": ["The undoped values hang on the gap, and the coefficient above all on the assumption that electrons and holes have the same relaxation time.", "Each mass is that of one parabolic band with as many electrons and the same conductivity or Seebeck coefficient. Those are of the electrons alone, and count the undoped crystal's own among them.", "The values without an axis are for grains of all orientations side by side. In so low a symmetry the axes are the conductivity's principal ones, which are found anew at each doping and temperature.", "While one sign of carrier conducts, the coefficient depends on how the relaxation time changes with energy, and not on its length. The second set of values has scattering in proportion to the density of states, which in doped crystals missed measurements by more, nearly always falling short, and sometimes had the wrong sign.", "Doping only moves the Fermi level in the static crystal's bands, which is crude at 10²¹ per cm³. Phonon drag and polarons are left out, and whether the crystal can be so doped or so heated isn't calculated."], "caution": "Some of these results are doubtful; see the notes after them.", "values": {"net_doping_per_cm3": [1e+18, 1e+19, 1e+20, 1e+21], "seebeck_coefficient_microvolt_per_K": {"300 K": [-218, -318, -170, -61], "600 K": [-78, -125, -235, -112], "900 K": [-70, -82, -168, -150]}, "seebeck_coefficient_with_scattering_by_density_of_states_microvolt_per_K": {"300 K": [-246, -223, -84, -14], "600 K": [-65, -95, -147, -47], "900 K": [-27, -34, -91, -78]}, "seebeck_coefficient_by_axis_microvolt_per_K": {"best conducting": {"300 K": [-291, -326, -171, -67], "600 K": [-130, -171, -262, -121], "900 K": [-100, -111, -253, -160]}, "second": {"300 K": [-358, -332, -176, -57], "600 K": [-199, -252, -239, -106], "900 K": [-188, -203, -184, -146]}, "third": {"300 K": [190, -223, -124, -27], "600 K": [205, 218, -34, -60], "900 K": [186, 194, 186, -66]}}, "conductivity_over_relaxation_time_1e18_per_ohm_m_s": {"300 K": [0.16, 0.6, 5.5, 45], "600 K": [2.1, 2.2, 5.4, 42], "900 K": [6.6, 6.7, 8.1, 39]}, "conductivity_over_relaxation_time_by_axis_1e18_per_ohm_m_s": {"best conducting": {"300 K": [0.2, 0.82, 7.8, 69], "600 K": [2.6, 2.8, 7.6, 66], "900 K": [8.1, 8.3, 11, 63]}, "second": {"300 K": [0.17, 0.79, 7.6, 62], "600 K": [2.3, 2.5, 7.4, 57], "900 K": [7.3, 7.5, 11, 52]}, "third": {"300 K": [0.095, 0.18, 1.2, 4.4], "600 K": [1.5, 1.3, 1.1, 4.0], "900 K": [4.3, 4.2, 3.1, 3.7]}}, "undoped_seebeck_coefficient_microvolt_per_K": {"300 K": -100, "600 K": -72, "900 K": -69}, "undoped_seebeck_coefficient_with_scattering_by_density_of_states_microvolt_per_K": {"300 K": -189, "600 K": -61, "900 K": -26}, "undoped_seebeck_coefficient_by_axis_microvolt_per_K": {"best conducting": {"300 K": -198, "600 K": -125, "900 K": -99}, "second": {"300 K": -214, "600 K": -190, "900 K": -186}, "third": {"300 K": 198, "600 K": 200, "900 K": 185}}, "undoped_conductivity_over_relaxation_time_1e18_per_ohm_m_s": {"300 K": 0.14, "600 K": 2.1, "900 K": 6.6}, "undoped_conductivity_over_relaxation_time_by_axis_1e18_per_ohm_m_s": {"best conducting": {"300 K": 0.16, "600 K": 2.6, "900 K": 8.1}, "second": {"300 K": 0.14, "600 K": 2.2, "900 K": 7.3}, "third": {"300 K": 0.11, "600 K": 1.5, "900 K": 4.3}}, "undoped_carriers_of_each_sign_per_cm3": {"300 K": 1.4e+18, "600 K": 2.4e+19, "900 K": 8.6e+19}, "fermi_level_above_the_conduction_band_bottom_eV": {"300 K": [-0.06, -0.02, 0.06, 0.21], "600 K": [-0.07, -0.06, 0.01, 0.19], "900 K": [-0.08, -0.07, -0.03, 0.16]}, "conductivity_mass_in_electron_masses": {"300 K": [0.48, 0.49, 0.51, 0.63], "600 K": [0.56, 0.56, 0.57, 0.66], "900 K": [0.63, 0.64, 0.64, 0.72]}, "seebeck_mass_in_electron_masses": {"300 K": [1.3, 1.3, 1.6, 2.1], "600 K": [1.7, 1.7, 1.8, 2.1], "900 K": [1.9, 1.9, 1.9, 2.1]}, "highest_power_factor_over_relaxation_time_1e10_W_per_m_K2_s": {"300 K": 18, "600 K": 54, "900 K": 89}, "doping_at_that_power_factor_per_cm3": {"300 K": 2e+20, "600 K": 9e+20, "900 K": 1e+21}, "seebeck_coefficient_at_that_power_factor_microvolt_per_K": {"300 K": -124, "600 K": -118, "900 K": -150}, "gap_of_these_bands_eV": 0.17}, "structure": {"cell": {"a": 22.375, "b": 3.468, "c": 4.369, "beta": 92.12}, "sites": [["Pd", "2a", 0, 0, 0], ["Pd", "4i", 0.3317, 0, 0.4786], ["S", "4i", 0.1375, 0, 0.8437], ["S", "4i", 0.2013, 0, 0.2077], ["S", "4i", 0.4685, 0, 0.6698]], "relaxed_in": "r²SCAN+rVV10", "starting_structure": "a calculated one from the Alexandria database"}, "ground_state": {"method": "r²SCAN+rVV10", "program": "dft", "energy_above_hull_meV_per_atom": 57, "magnetic_order": "none"}, "notes_on_the_results": {"notes": ["The undoped crystal's own electrons and holes change the coefficient by 10 μV/K or more up to 10¹⁹ per cm³ at 300 K, up to 10²⁰ at 600 K and up to 10²⁰ at 900 K, and the second set's often at heavier doping and lower temperature too. Those values hang on the gap, and on giving electrons and holes the same relaxation time. r²SCAN usually makes a gap too narrow. HSE06 gives these bands a gap of 0.84 eV.", "The bands have a gap of 0.17 eV, against a gap of 0.16 eV without spin–orbit coupling.", "Within 0.3 eV of their bottom, the conduction bands have minima at a point near k = (1, 0.37, 0) (2 valleys), at a point near k = (0.38, 0.14, −0.49) (2 valleys, 0.07 eV higher), at a point near k = (0.99, 0.12, −0.5) (2 valleys, 0.18 eV higher) and at a point near k = (0, 0.37, 0) (2 valleys, 0.20 eV higher). Here k is in the reciprocal axes of the conventional cell. Valleys with a barrier of under 15 meV between them count as one. Where two bands cross, the interpolation can make the crossing look like a valley.", "The sums count the calculated bands' states within 1.2 eV of the band edges, with BoltzTraP2's limit on the Fermi function's argument (fd._FD_XMAX) set to 60. For the second set, our script finds the mean squared velocity at each energy in bins of 0.005 meV, on up to eight randomly shifted k-meshes.", "BoltzTraP2 interpolated the bands from 2,449 k-points that symmetry leaves distinct, and misses further points near the edges by about 1 meV. The crystal's lattice planes lie up to 11.2 Å apart, so each k-point near a band edge was put on a line of 16 across the zone, at right angles to those planes. As a check, the sums were repeated with lines of half as many, and with a Fourier series that is smoother from one line to the next, and on a coarser mesh of the interpolated bands, each time with other random shifts. That changes the given tables of Seebeck coefficients and conductivities by 1% or less, with a coefficient's size taken as at least 86 μV/K and at most 500.", "The highest power factor is sought among the dopings of 10¹⁷ to 10²¹ per cm³ that give the coefficient the carriers' own sign, and leave the Fermi level within 0.5 eV of the gap. At 900 K it is still rising at one of those limits.", "The remaining notes are on the crystal's structure and ground state.", "The crystal lies 57 meV per atom above another structure of this formula, a measured one (COD 2310589) in space group Pbca.", "In r²SCAN+rVV10, a gap as narrow as this crystal's is often half the real one, or less."]}, "run_times": {"this_property": ["r²SCAN single point, 2 runs (9 atoms): 8 s (64 k-points) and 15 s (256 k-points) on 4 vCPUs (AMD EPYC).", "r²SCAN single point with band energies (9 atoms, 144 k-points, bands at 216 k-points): 12 s on 16 vCPUs (AMD EPYC).", "r²SCAN single point with band energies, 2 runs (9 atoms, 144 k-points): 12 s (bands at 15 k-points) and 13 s (bands at 59 k-points) on 4 vCPUs (AMD EPYC).", "r²SCAN+SOC single point with band energies, 3 runs (9 atoms, 120 k-points): from 19 s (bands at 73 k-points) to 34 s (bands at 269 k-points) on 16 vCPUs (Intel Xeon), summing to 81 s.", "r²SCAN+SOC single point with band energies, 8 runs (9 atoms, 120 k-points): from 22 s to 1.8 min (both of those: bands at 240 k-points) on 16 vCPUs (Intel Xeon), summing to 9.8 min.", "BoltzTraP2, band interpolation and Boltzmann transport, 4 runs (9 atoms, 8 bands): from 25 s (1,239 irreducible k-points) to 88 s (2,449 irreducible k-points) on 4 vCPUs (AMD EPYC), summing to 4.3 min.", "BoltzTraP2, band interpolation and search for valleys (9 atoms, 8 bands, 538 irreducible k-points): 7 s on 4 vCPUs (AMD EPYC).", "Together these used 3.4 vCPU-hours."]}}